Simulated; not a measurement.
{"formula": "VOF", "space_group": "P2_1/c", "property": "band gap", "method": {"name": "HSE06, without phonons or spin–orbit coupling", "program": "dft", "known_error": "In our tests on seven magnetic oxides of Ti or V, HSE06's gap was 0.9 to 2.2 eV wider than the measured one."}, "notes": ["HSE06's band edges were sought on its k-mesh, at points where the ground state's bands lie at or near their edges, and where its own levels pointed to a narrower gap. So a place that symmetry doesn't fix is usually taken from those bands, and is only rough.", "Excitations within a partly filled d shell can absorb light far below this gap.", "Coordinates of k are in the reciprocal axes of the conventional cell.", "The remaining notes are on the crystal's structure and ground state.", "r²SCAN+U can choose the wrong magnetic order, or give one to a crystal that really has none."], "values": {"band_gap_eV": 3.92, "gap_type": "indirect, but nearly direct", "valence_top_at": "near k = (0, 0.2, 0)", "conduction_bottom_at": "near k = (0.28, 0, −0.08)", "least_direct_gap_eV": 3.93, "least_direct_gap_at": "Γ", "sizes_of_the_largest_moments_within_atomic_spheres_μB": {"V": 1.57}}, "structure": {"cell": {"a": 5.058, "b": 4.881, "c": 5.046, "beta": 101.95}, "sites": [["V", "4e", 0.1953, 0.0327, 0.2941], ["O", "4e", 0.0439, 0.7472, 0.5097], ["F", "4e", 0.4524, 0.2015, 0.6342]], "relaxed_in": "r²SCAN+U (U = 1 eV on V)", "starting_structure": "a calculated one from the Alexandria database"}, "ground_state": {"method": "r²SCAN+U", "program": "dft", "energy_above_hull_meV_per_atom": 15, "band_gap_eV": 2.35, "magnetic_order": "antiferromagnetic"}, "notes_on_the_results": {"notes": ["The remaining notes are on the crystal's structure and ground state.", "The crystal lies 15 meV per atom above another structure of this formula, one from our own calculations in space group Pmn2_1."]}, "run_times": {"this_property": ["HSE06 single point with band energies (12 atoms, 64 k-points, bands at 3 k-points, spin-polarised): 38 s on 16 vCPUs (AMD EPYC)."]}}